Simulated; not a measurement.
{"formula": "Ba2CaBiO6", "space_group": "R-3", "property": "magnetic ground state among collinear orders", "method": {"name": "r²SCAN", "program": "dft", "known_error": "On oxides and halides that come out as metals without a U in our tests, it told rightly whether a magnet has a net moment or is an antiferromagnet in 25 of 44, and gave moments to 32 of 38 that have no magnetic order. Its competing phases and elements may have used any of our builds. Put on one zero, their energies agreed within 0.13 meV per atom in nine of ten, but about one magnetic run in fifty ended in another state."}, "notes": ["The moments are spins alone, and a site's is that within a sphere whose radius is about 0.4 of its atom's shortest bond.", "The values with spin–orbit coupling rest on a further run, with no atom moved and the spins started along c. All the others leave it out.", "r²SCAN can give a metal moments that are too large, or that the real one lacks, and can choose the wrong order."], "caution": "Some of these results are doubtful; see the notes after them.", "structure": {"cell": {"a": 6.154, "c": 14.79}, "sites": [["Ba", "6c", 0, 0, 0.2508], ["Ca", "3a", 0, 0, 0], ["Bi", "3b", 0, 0, 0.5], ["O", "18f", 0.017, 0.4559, 0.2472]], "relaxed_in": "r²SCAN", "starting_structure": "a calculated one from the Open Quantum Materials Database"}, "values": {"magnetic_order": "ferromagnetic", "kind_of_order_is_decided_in_this_method": false, "net_moment_μB_per_formula_unit": 1.0, "magnetisation_T": 0.072, "site_moments_μB": {"O": 0.16}, "spin_polarisation_at_fermi_level_percent": -100, "whole_band_gap_of_the_insulating_spin_eV": 3.19, "with_spin_orbit": {"sizes_of_spin_moments_μB": {"O": 0.16}, "net_spin_moment_μB_per_formula_unit": 1.0}, "without_it_on_the_same_k_points": {"sizes_of_spin_moments_μB": {"O": 0.16}, "net_spin_moment_μB_per_formula_unit": 1.0}, "list_of_orders": [{"order": "parallel spins", "energy_meV_per_magnetic_atom": 0}, {"order": "spins opposed in 1/3 of the O–O pairs at 3.17 Å (0.2 μB on only 1/3 of the O)", "energy_meV_per_magnetic_atom": 5.3}, {"order": "no moments", "energy_meV_per_magnetic_atom": 10.2}]}, "ground_state": {"method": "r²SCAN", "program": "dft", "energy_above_hull_meV_per_atom": 69}, "notes_on_the_results": {"notes": ["By their coarse meshes of k-points, the list's energies can be several meV off.", "The polarisation is averaged over about 0.1 eV, and is negative since it favours the minority spin.", "The magnetic order is undecided, since the lowest states are too close to rank with confidence. One of them has opposed spins and no net moment, and the values are for another.", "This is the lowest state found from nine collinear starts. The list's distances and energies, per O, are from rougher runs with fewer k-points, on the structure relaxed from parallel spins. With the two compared states relaxed and with the full k-points, the best other state lies 3.0 meV per O higher.", "The best other state, which lay at +10.2 meV per O in the rougher runs, has relaxed into a structure that differs from the ground state's by a strain of up to 1.3% and shifts of up to 0.24 Å. A start with parallel spins that is relaxed from there reaches no clearly lower form.", "It is a half-metal, with its gap in the majority spin. The crystal's carriers and moments are those of holes in its anions' p bands. A functional without exact exchange spreads such holes too far, and so can a hybrid on the same symmetric structure. A real crystal would probably trap them, on single anions or in bonds between two, and not be a magnetic metal."]}}